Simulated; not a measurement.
{"material": "amorphous Si₆₂C₃₈ at 2.280 g/cm³", "nominal_atomic_percent": {"C": 38.0, "Si": 62.0}, "how_its_cells_were_made": "Learned potentials (NEPs) cooled 6 melts of about 100 atoms (starting temperature 3100 to 3700 K) at 7 to 510 K/ps, at the stated density. Of several coolings of each, the amorphous one of lowest energy was annealed by the learned potential PET-MAD. The amorphous ones were 6 from the NEP fitted to PBEsol. VASP, in r²SCAN+rVV10 without spin, then relaxed each glass's atoms at 0 K. Springs hindered gas molecules from forming while it was hot. The density is an input. So fast a quench leaves far more dangling bonds than a real film has, and the composition may really crystallise or unmix.", "cell": "Number 2 of 5. One cell's values scatter about the glass's.", "atoms_in_the_cell": {"C": 38, "Si": 62}, "structure": {"method": "A learned potential's quench, last relaxed in r²SCAN+rVV10 by our DFT code.", "cubic_cell_side_angstrom": 11.698, "positions_angstrom": {"C": [[2.87, 3.07, 2.05], [2.29, 7.37, 4.48], [4.81, 6.44, 11.55], [6.69, 4.42, 9.82], [4.6, 5.73, 3.08], [11.23, 5.61, 11.66], [0.5, 5.55, 2.56], [6.02, 1.15, 5.83], [4.31, 6.0, 6.4], [3.82, 8.98, 6.74], [6.72, 7.94, 1.38], [2.27, 4.6, 11.1], [0.9, 8.65, 7.15], [5.85, 7.71, 8.81], [4.61, 0.41, 1.31], [2.93, 7.1, 8.98], [0.35, 8.78, 2.31], [8.35, 8.48, 4.1], [7.67, 9.71, 10.66], [2.45, 4.21, 4.7], [8.06, 6.66, 10.66], [10.57, 8.62, 11.14], [4.01, 11.03, 4.2], [9.18, 10.27, 1.33], [5.49, 11.0, 8.42], [7.26, 4.86, 1.19], [5.39, 8.14, 4.31], [1.21, 5.57, 6.85], [6.39, 10.37, 2.28], [1.85, 7.7, 11.38], [8.61, 5.2, 3.94], [4.46, 9.57, 10.83], [5.06, 3.42, 0.63], [5.01, 2.61, 3.7], [9.49, 7.09, 1.89], [3.66, 8.8, 1.92], [11.38, 6.62, 9.12], [10.95, 7.07, 4.86]], "Si": [[1.1, 11.18, 0.56], [9.27, 6.91, 3.81], [8.88, 8.27, 10.19], [3.74, 4.06, 3.42], [9.01, 11.08, 11.18], [4.47, 1.14, 4.82], [4.54, 2.15, 1.97], [1.21, 6.95, 8.09], [1.89, 3.96, 7.67], [8.49, 5.12, 9.53], [5.71, 0.85, 9.59], [5.53, 6.26, 4.88], [1.21, 3.47, 9.87], [0.05, 7.25, 10.85], [4.3, 4.24, 7.18], [7.44, 9.57, 0.89], [7.47, 1.2, 11.21], [9.3, 9.79, 4.8], [8.95, 5.46, 7.17], [2.89, 2.79, 5.91], [10.87, 8.45, 6.23], [5.95, 9.43, 9.57], [2.14, 10.85, 4.66], [2.19, 1.3, 11.02], [7.92, 6.59, 0.86], [3.84, 7.54, 3.34], [0.99, 4.9, 0.77], [6.78, 8.68, 3.15], [9.86, 7.47, 8.13], [2.79, 8.72, 10.04], [10.33, 8.69, 1.31], [3.26, 3.25, 0.21], [3.06, 6.28, 10.73], [11.25, 10.34, 10.57], [4.92, 9.64, 5.36], [8.59, 4.19, 2.42], [4.51, 10.55, 2.44], [6.76, 3.58, 11.55], [4.92, 8.22, 0.56], [7.46, 4.87, 5.28], [0.66, 4.26, 4.04], [6.03, 11.28, 6.63], [6.65, 2.51, 4.74], [3.61, 10.58, 7.71], [0.37, 10.7, 2.84], [4.36, 7.4, 7.75], [10.88, 4.91, 9.98], [0.62, 7.27, 3.54], [2.21, 8.8, 5.8], [1.9, 8.89, 1.13], [4.22, 11.58, 11.2], [9.6, 11.31, 2.92], [6.21, 6.42, 10.1], [2.58, 5.85, 5.6], [5.38, 5.24, 1.35], [5.64, 3.25, 8.8], [11.21, 5.42, 5.85], [8.16, 1.77, 2.96], [1.31, 9.93, 8.61], [10.45, 5.51, 1.63], [6.59, 0.42, 1.64], [1.05, 2.94, 2.12]]}}, "density": {"method": "It's an input.", "g_per_cm3": 2.28}, "pressure": {"method": "The static pressure at that density, in r²SCAN+rVV10 by our DFT code.", "known_error": "It was within 1.5 GPa of VASP's in 19 films. It depends on the quench, and isn't a prediction of a deposited film's stress.", "gpa": -7.6}, "thermal_conductivity": {"method": "Calculated by the harmonic theory of Allen and Feldman, in r²SCAN+rVV10 without spin, by our plane-wave PAW DFT code. That relaxed the cell's atoms again at its volume, to 0.003 eV/Å, and found its force constants by perturbation theory, at 500 eV and the k-point (¼, ¼, ¼). They were interpolated to 4×4×4 wavevectors. The long-ranged forces of the Born charges are left out in this cell, where the filled and empty levels at that k-point, which may be a defect's, lie within 0.5 eV, and the levels there are smeared by 0.05 eV. A mode's diffusivity sums its couplings to the others by the heat flux, and we gave that sum's delta function a Gaussian's standard deviation of 1.4 meV, which is four spacings of the lower half of the modes. The modes have Bose–Einstein statistics, and the structure is frozen at every temperature. Anharmonicity, the long free paths of sound waves, any electrons' heat and a film's interfaces are left out.", "known_error": "It failed its check, and can read far too low. For 17 films of silicon nitride, silicon and carbon at room temperature, it gave a median 0.7 of the measured value, and 0.4 to 1.0 for eight in ten. It told them apart no better than one constant does. Hydrogenated silicon came out at a third of the measured value, and a bulk diamond-like carbon at under a tenth. Three carbon films read 0.8 to 1.5 at room temperature, and 0.4 to 0.9 at 100 K.", "cautions": ["Some of these results are doubtful; see the notes after them."], "at_300_k_w_per_m_k": 0.803, "along_x_y_and_z_at_300_k_w_per_m_k": [0.84, 0.689, 0.879], "by_temperature_w_per_m_k": {"100 K": 0.377, "150 K": 0.56, "200 K": 0.677, "250 K": 0.753, "300 K": 0.803, "400 K": 0.861, "500 K": 0.892, "600 K": 0.911}, "notes_on_the_results": {"cautions": ["In this cell, halving or doubling the Gaussian changes the value at 100 K by 16%."]}}, "notes_on_the_results": {"remarks": ["At this density 1 of the 6 melts ended with a large hole, or with no network that runs through the cell in all three directions, and is left out.", "The cells that count have small voids, as 5% of their volume lies over 2.5 Å from any atom."]}, "run_times": ["r²SCAN+rVV10 relaxation, perturbation theory and Allen–Feldman sums in our DFT code (100 atoms): 607 s on 16 vCPUs (AMD EPYC)."]}